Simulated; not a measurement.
{"material": "AuPb₂ on AlGaSb₂(110)", "family": "metallic compounds on III–V and II–VI semiconductors", "design": {"semiconductor": "AlGaSb2", "face": "(110)", "contact": "AuPb2"}, "name": "AuPb₂ on AlGaSb₂(110)", "semiconductor": "AlGaSb2", "semiconductor_face": "(110)", "contact": "AuPb2", "contact_structure": "relaxed from COD 9009123", "contact_space_group": "I4/mcm", "spin": "none, so any magnetic order is left out", "terminating_element": null, "segregated_element": null, "method": "Periodic cells of alternating semiconductor and contact, each with two interfaces and its own orientation of the contact, which takes the strain. The learned potential PET-MAD chose each cell's endings and arrangement. Our DFT code then relaxed all but the semiconductor's middle in r²SCAN (PAW, 480 eV). A barrier joins r²SCAN's Fermi level to the bulk's HSE06 band edges through the electrostatic potential in that middle, with spin–orbit coupling in the valence edge. It and the interface energy are means of the cell's two interfaces. The interface energy is against the bulk semiconductor and the strained contact, whose strain energy is the learned potential's, at the chemical potentials given, which are in the middle of any range that is left free, and against the pure element for any added atoms. That with no reservoir has each cell at the potentials that favour it least, of those that the two crystals allow with the difference between the two mixed elements held as given. A relaxation has settled once its forces are under 0.12 eV/Å and the next step promises under 0.03 eV, or once they are under 0.35 eV/Å and two steps have gained under 0.03 eV.", "check_against_measurements": {"summary": "This method failed its comparison with measurements on such contacts. Against 47 published barriers of cleanly laid contacts on III–V crystals, nearly all pure metals and two on an antimony-covered face, it was 0.30 eV off (root mean square), and 0.19 eV too low on average. The difference between two contacts on one crystal was 0.22 eV off, which is worse than the 0.17 eV of predicting none, though the difference between two semiconductors under one metal did beat that. These compounds, the ordered alloys and interface energies are unchecked. So these values are this method's, and aren't known to be a real contact's.", "properties": {}}, "notes": ["with one cell, the barrier is that of the arrangement found, and another search could give a different one", "every interface is clean and at 0 K; the search lets the outer 3 to 4 Å of each crystal mix, which for a reactive metal can take up most or all of the contact, as that may be only 11 Å thick", "the search is short and can miss the lowest arrangement, and the barriers have no image lowering or band bending", "the k-mesh is shifted to leave out the zone's centre, so states at a band's very edge aren't sampled; a negative barrier means that the Fermi level lies in the band, and its size is rough", "VASP supplied the band edges' small steps from the k-mesh to the true extrema, and the spin–orbit shift", "the two mixed elements' chemical potentials differ as the energies of formation of AlSb and GaSb do, or as nearly as the contact allows", "AlGaSb₂ is an ordered crystal, which stands for the alloy with equal parts", "a parent compound's calculated gap is 0.2 to 0.4 eV too narrow, so this crystal's is probably narrower than the real alloy's"], "electron_barrier_eV": 0.57, "hole_barrier_eV": 0.28, "hse06_band_gap_eV": 0.85, "interface_energy_J_per_m2": 0.47, "interface_energy_with_no_reservoir_J_per_m2": 0.49, "values_are": "means over the cells", "cells_without_a_result": 0, "barrier_standard_error_eV": 0.14, "barrier_standard_error_is": "from the 0.14 eV by which such a contact's cells usually scatter", "chemical_potentials_against_the_elements_eV": {"Al": -0.3, "Ga": -0.23, "Sb": -0.23, "Au": -0.12, "Pb": -0.06}, "cells": [{"contact_face": "(101)", "contact_strains_percent": [6.0, -2.7], "area_angstrom2": 107.2, "formula": "Al28Au18Ga27Pb37Sb56", "electron_barrier_eV": 0.57, "hole_barrier_eV": 0.28, "interface_energy_J_per_m2": 0.47, "k_mesh": [4, 2, 1], "largest_force_eV_per_angstrom": 0.08, "relaxation_settled": true, "thickest_mixed_layer_angstrom": 0.1, "contact_atoms": 55, "contact_atoms_over_3.6_angstrom_from_the_semiconductors": 36, "structure_from_the_learned_potential": {"lattice_angstrom": [[-4.358, 6.152, 0.0], [-13.075, -6.152, 0.0], [4.64, 1.051, 44.191]], "species": ["Pb", "Pb", "Pb", "Au", "Au", "Au", "Pb", "Pb", "Pb", "Pb", "Pb", "Pb", "Au", "Au", "Pb", "Pb", "Pb", "Pb", "Al", "Al", "Sb", "Al", "Al", "Sb", "Sb", "Sb", "Sb", "Sb", "Ga", "Sb", "Ga", "Sb", "Ga", "Ga", "Al", "Al", "Sb", "Al", "Sb", "Sb", "Al", "Sb", "Sb", "Ga", "Sb", "Ga", "Sb", "Ga", "Sb", "Ga", "Sb", "Al", "Sb", "Al", "Sb", "Al", "Sb", "Al", "Ga", "Sb", "Ga", "Sb", "Ga", "Sb", "Ga", "Sb", "Sb", "Al", "Sb", "Al", "Sb", "Al", "Sb", "Al", "Ga", "Sb", "Ga", "Sb", "Ga", "Sb", "Ga", "Sb", "Sb", "Al", "Sb", "Al", "Sb", "Al", "Sb", "Al", "Ga", "Sb", "Ga", "Sb", "Ga", "Sb", "Ga", "Sb", "Sb", "Sb", "Al", "Sb", "Al", "Al", "Sb", "Al", "Ga", "Ga", "Sb", "Ga", "Sb", "Sb", "Sb", "Ga", "Sb", "Sb", "Al", "Al", "Al", "Sb", "Al", "Sb", "Ga", "Ga", "Sb", "Sb", "Sb", "Ga", "Sb", "Au", "Pb", "Au", "Pb", "Pb", "Au", "Au", "Pb", "Pb", "Pb", "Pb", "Pb", "Pb", "Au", "Au", "Au", "Pb", "Pb", "Pb", "Pb", "Pb", "Pb", "Au", "Au", "Au", "Pb", "Pb", "Pb", "Pb", "Pb", "Pb", "Au", "Au", "Au", "Pb", "Pb", "Pb"], "cartesian_positions_angstrom": [[-4.925, 1.323, -19.306], [-10.877, 1.21, -19.085], [-12.366, -4.895, -19.272], [-7.87, 0.602, -18.828], [-13.89, 0.515, -18.654], [-2.123, 0.336, -18.376], [-9.217, -2.3, -18.434], [-8.089, 3.841, -18.357], [-15.093, -2.519, -18.575], [-12.232, -1.682, -17.337], [-4.906, 4.241, -17.319], [-6.504, -1.24, -16.868], [-10.906, -4.264, -16.533], [-6.546, 1.841, -16.53], [-9.288, 1.027, -16.059], [-3.811, 0.943, -15.99], [-13.579, -5.008, -15.919], [-12.671, 1.101, -15.805], [-10.887, -3.088, -14.303], [-6.535, 3.012, -14.313], [-8.729, -1.459, -14.23], [-10.874, 3.072, -14.218], [-2.22, 3.012, -14.234], [-4.301, -1.501, -14.155], [-4.38, 4.646, -14.182], [-13.1, -1.524, -14.153], [-10.879, -4.585, -12.05], [-6.53, 1.543, -12.046], [-8.7, -0.007, -11.99], [-10.888, 1.542, -11.996], [-4.354, -0.007, -11.955], [-2.183, 1.561, -11.974], [-13.066, -6.121, -11.968], [-13.08, 0.001, -11.949], [-6.534, 3.074, -9.85], [-10.889, -3.076, -9.84], [-8.713, -1.531, -9.806], [-10.895, 3.08, -9.81], [-4.355, -1.538, -9.785], [-4.358, 4.626, -9.804], [-2.178, 3.091, -9.793], [-13.066, -1.534, -9.78], [-6.533, 1.551, -7.649], [-8.71, 0.006, -7.626], [-10.894, -4.602, -7.644], [-4.36, 0.007, -7.618], [-10.891, 1.541, -7.631], [-4.356, 6.159, -7.622], [-2.178, 1.54, -7.626], [-13.074, 0.013, -7.614], [-13.075, -1.532, -5.448], [-15.254, -3.076, -5.448], [-8.716, -1.532, -5.448], [-10.896, -3.076, -5.448], [-4.358, -1.532, -5.448], [-6.537, -3.076, -5.448], [-4.358, 4.62, -5.448], [-6.537, 3.076, -5.448], [-13.075, 0.0, -3.269], [-2.179, 1.532, -3.269], [-8.716, 0.0, -3.269], [-10.896, -4.62, -3.269], [-4.358, 0.0, -3.269], [-10.896, 1.532, -3.269], [0.0, 0.0, -3.269], [-6.537, 1.532, -3.269], [-13.075, -1.532, -1.09], [-15.254, -3.076, -1.09], [-8.716, -1.532, -1.09], [-10.896, -3.076, -1.09], [-4.358, -1.532, -1.09], [-6.537, -3.076, -1.09], [-4.358, 4.62, -1.09], [-6.537, 3.076, -1.09], [-13.075, 0.0, 1.09], [-2.179, 1.532, 1.09], [-8.716, 0.0, 1.09], [-10.896, -4.62, 1.09], [-4.358, 0.0, 1.09], [-10.896, 1.532, 1.09], [0.0, 0.0, 1.09], [-6.537, 1.532, 1.09], [-13.075, -1.532, 3.269], [-15.254, -3.076, 3.269], [-8.716, -1.532, 3.269], [-10.896, -3.076, 3.269], [-4.358, -1.532, 3.269], [-6.537, -3.076, 3.269], [-4.358, 4.62, 3.269], [-6.537, 3.076, 3.269], [-13.075, 0.0, 5.448], [-2.179, 1.532, 5.448], [-8.716, 0.0, 5.448], [-10.896, -4.62, 5.448], [-4.358, 0.0, 5.448], [-10.896, 1.532, 5.448], [0.0, 0.0, 5.448], [-6.537, 1.532, 5.448], [-4.369, 4.597, 7.603], [-8.712, -1.544, 7.62], [-10.898, -3.073, 7.613], [-4.369, -1.532, 7.639], [-2.177, 3.078, 7.622], [-6.556, 3.07, 7.632], [-13.073, -1.532, 7.633], [-10.896, 3.059, 7.644], [-0.008, -0.001, 9.755], [-8.723, -0.018, 9.807], [-10.894, -4.638, 9.765], [-4.381, 0.015, 9.821], [-6.565, 1.55, 9.831], [-2.186, 1.534, 9.801], [-10.887, 1.535, 9.842], [-13.066, -0.015, 9.835], [-4.382, 4.608, 11.922], [-8.707, -1.593, 11.957], [-10.924, -3.087, 11.917], [-6.587, 3.117, 11.999], [-15.239, -3.022, 11.936], [-4.389, -1.469, 12.047], [-10.868, 3.03, 12.065], [-13.066, -1.506, 12.044], [-13.098, -6.114, 14.046], [-8.755, -0.078, 14.131], [-6.625, 1.627, 14.237], [-2.142, 1.643, 14.188], [-10.956, -4.57, 14.14], [-4.421, 0.091, 14.252], [-10.873, 1.589, 14.33], [-13.084, -0.014, 14.291], [-11.647, -2.098, 15.797], [-8.682, -1.772, 16.069], [-5.623, -2.115, 15.982], [-4.325, 4.21, 16.097], [-7.032, 3.072, 16.51], [-14.697, -3.148, 16.47], [-14.505, -0.098, 16.845], [-2.998, -0.016, 16.996], [-8.856, 0.828, 17.201], [-13.015, -5.242, 18.157], [-11.843, 1.062, 18.346], [-5.749, 0.927, 18.464], [-13.069, -2.141, 18.559], [-7.232, -1.868, 18.532], [-5.778, 4.286, 18.79], [-10.114, -2.815, 18.853], [-8.713, 3.479, 19.24], [-2.957, 3.347, 19.208], [-8.9, 0.13, 20.461], [-14.63, 0.204, 20.416], [-3.032, 0.248, 20.579], [-6.012, -0.784, 20.976], [-11.735, -0.924, 20.749], [-4.463, 5.52, 20.97], [-11.784, 2.542, 21.28], [-13.308, -3.69, 21.302], [-6.016, 2.554, 21.419], [-8.91, 3.251, 22.885], [-10.356, -2.937, 22.628], [-3.09, 3.392, 22.82], [-4.621, 0.446, 23.178], [-10.405, 0.402, 23.105], [-16.058, 0.445, 23.236], [-7.532, -0.599, 23.55], [-13.258, -0.635, 23.419], [-1.702, -0.599, 23.645]]}, "structure_relaxed_in_r2scan": {"lattice_angstrom": [[-4.358, 6.152, 0.0], [-13.075, -6.152, 0.0], [4.657, 1.104, 44.177]], "species": ["Pb", "Pb", "Pb", "Au", "Au", "Au", "Pb", "Pb", "Pb", "Pb", "Pb", "Pb", "Au", "Au", "Pb", "Pb", "Pb", "Pb", "Al", "Al", "Sb", "Al", "Al", "Sb", "Sb", "Sb", "Sb", "Sb", "Ga", "Sb", "Ga", "Sb", "Ga", "Ga", "Al", "Al", "Sb", "Al", "Sb", "Sb", "Al", "Sb", "Sb", "Ga", "Sb", "Ga", "Sb", "Ga", "Sb", "Ga", "Sb", "Al", "Sb", "Al", "Sb", "Al", "Sb", "Al", "Ga", "Sb", "Ga", "Sb", "Ga", "Sb", "Ga", "Sb", "Sb", "Al", "Sb", "Al", "Sb", "Al", "Sb", "Al", "Ga", "Sb", "Ga", "Sb", "Ga", "Sb", "Ga", "Sb", "Sb", "Al", "Sb", "Al", "Sb", "Al", "Sb", "Al", "Ga", "Sb", "Ga", "Sb", "Ga", "Sb", "Ga", "Sb", "Sb", "Sb", "Al", "Sb", "Al", "Al", "Sb", "Al", "Ga", "Ga", "Sb", "Ga", "Sb", "Sb", "Sb", "Ga", "Sb", "Sb", "Al", "Al", "Al", "Sb", "Al", "Sb", "Ga", "Ga", "Sb", "Sb", "Sb", "Ga", "Sb", "Au", "Pb", "Au", "Pb", "Pb", "Au", "Au", "Pb", "Pb", "Pb", "Pb", "Pb", "Pb", "Au", "Au", "Au", "Pb", "Pb", "Pb", "Pb", "Pb", "Pb", "Au", "Au", "Au", "Pb", "Pb", "Pb", "Pb", "Pb", "Pb", "Au", "Au", "Au", "Pb", "Pb", "Pb"], "cartesian_positions_angstrom": [[-4.915, 1.335, -19.352], [-10.858, 1.172, -19.125], [-12.354, -4.93, -19.225], [-7.821, 0.624, -18.855], [-13.84, 0.58, -18.677], [-2.192, 0.358, -18.361], [-9.254, -2.22, -18.365], [-8.041, 3.861, -18.421], [-15.092, -2.526, -18.601], [-12.319, -1.652, -17.301], [-4.926, 4.236, -17.348], [-6.469, -1.275, -16.929], [-10.906, -4.229, -16.538], [-6.556, 1.83, -16.556], [-9.245, 0.893, -16.096], [-3.868, 0.945, -15.946], [-13.613, -4.976, -15.978], [-12.654, 1.248, -15.788], [-10.89, -3.106, -14.284], [-6.496, 2.978, -14.345], [-8.74, -1.468, -14.162], [-10.898, 3.091, -14.17], [-2.195, 3.041, -14.224], [-4.281, -1.55, -14.165], [-4.383, 4.662, -14.183], [-13.074, -1.488, -14.145], [-10.896, -4.598, -12.034], [-6.522, 1.53, -12.056], [-8.702, 0.009, -11.954], [-10.892, 1.546, -11.976], [-4.362, -0.029, -11.963], [-2.194, 1.55, -11.986], [-13.076, -6.125, -11.962], [-13.082, 0.018, -11.93], [-6.53, 3.062, -9.852], [-10.889, -3.076, -9.829], [-8.715, -1.525, -9.79], [-10.892, 3.087, -9.794], [-4.347, -1.538, -9.785], [-4.362, 4.626, -9.804], [-2.182, 3.083, -9.801], [-13.072, -1.533, -9.782], [-6.535, 1.54, -7.646], [-8.712, 0.004, -7.617], [-10.898, -4.615, -7.639], [-4.357, 0.001, -7.618], [-10.896, 1.532, -7.624], [-4.359, 6.153, -7.623], [-2.182, 1.535, -7.626], [-13.075, 0.004, -7.613], [-13.075, -1.532, -5.448], [-15.254, -3.076, -5.448], [-8.716, -1.532, -5.448], [-10.896, -3.076, -5.448], [-4.358, -1.532, -5.448], [-6.537, -3.076, -5.448], [-4.358, 4.62, -5.448], [-6.537, 3.076, -5.448], [-13.075, 0.0, -3.269], [-2.179, 1.532, -3.269], [-8.716, 0.0, -3.269], [-10.896, -4.62, -3.269], [-4.358, 0.0, -3.269], [-10.896, 1.532, -3.269], [0.0, 0.0, -3.269], [-6.537, 1.532, -3.269], [-13.075, -1.532, -1.09], [-15.254, -3.076, -1.09], [-8.716, -1.532, -1.09], [-10.896, -3.076, -1.09], [-4.358, -1.532, -1.09], [-6.537, -3.076, -1.09], [-4.358, 4.62, -1.09], [-6.537, 3.076, -1.09], [-13.075, 0.0, 1.09], [-2.179, 1.532, 1.09], [-8.716, 0.0, 1.09], [-10.896, -4.62, 1.09], [-4.358, 0.0, 1.09], [-10.896, 1.532, 1.09], [0.0, 0.0, 1.09], [-6.537, 1.532, 1.09], [-13.075, -1.532, 3.269], [-15.254, -3.076, 3.269], [-8.716, -1.532, 3.269], [-10.896, -3.076, 3.269], [-4.358, -1.532, 3.269], [-6.537, -3.076, 3.269], [-4.358, 4.62, 3.269], [-6.537, 3.076, 3.269], [-13.075, 0.0, 5.448], [-2.179, 1.532, 5.448], [-8.716, 0.0, 5.448], [-10.896, -4.62, 5.448], [-4.358, 0.0, 5.448], [-10.896, 1.532, 5.448], [0.0, 0.0, 5.448], [-6.537, 1.532, 5.448], [-4.37, 4.612, 7.609], [-8.712, -1.532, 7.622], [-10.895, -3.072, 7.613], [-4.373, -1.524, 7.636], [-2.179, 3.08, 7.623], [-6.553, 3.075, 7.631], [-13.072, -1.527, 7.626], [-10.896, 3.061, 7.645], [-0.015, 0.008, 9.764], [-8.72, -0.009, 9.803], [-10.895, -4.648, 9.758], [-4.384, 0.016, 9.816], [-6.562, 1.549, 9.827], [-2.199, 1.532, 9.8], [-10.895, 1.526, 9.841], [-13.07, -0.018, 9.823], [-4.381, 4.632, 11.943], [-8.717, -1.604, 11.931], [-10.937, -3.094, 11.901], [-6.572, 3.114, 12.002], [-15.25, -3.022, 11.933], [-4.385, -1.479, 12.028], [-10.872, 3.029, 12.061], [-13.075, -1.512, 12.011], [-13.104, -6.057, 14.057], [-8.744, -0.112, 14.119], [-6.63, 1.59, 14.213], [-2.18, 1.647, 14.18], [-10.949, -4.525, 14.155], [-4.405, 0.082, 14.23], [-10.857, 1.558, 14.32], [-13.088, -0.001, 14.24], [-11.615, -2.052, 15.846], [-8.693, -1.65, 16.183], [-5.73, -2.044, 15.991], [-4.302, 4.228, 16.128], [-6.987, 3.174, 16.382], [-14.638, -3.106, 16.406], [-14.51, -0.079, 16.843], [-2.95, -0.042, 17.014], [-8.94, 1.033, 17.058], [-13.021, -5.254, 18.238], [-11.864, 0.92, 18.431], [-5.797, 0.854, 18.431], [-13.116, -2.177, 18.565], [-7.249, -1.95, 18.611], [-5.827, 4.162, 18.827], [-10.108, -2.827, 18.803], [-8.716, 3.5, 19.246], [-2.974, 3.362, 19.198], [-8.893, 0.129, 20.468], [-14.608, 0.165, 20.429], [-3.029, 0.245, 20.574], [-5.972, -0.8, 20.969], [-11.707, -0.994, 20.765], [-4.444, 5.474, 20.96], [-11.807, 2.526, 21.306], [-13.295, -3.685, 21.308], [-6.027, 2.439, 21.398], [-8.88, 3.271, 22.855], [-10.335, -2.918, 22.682], [-3.114, 3.333, 22.786], [-4.596, 0.426, 23.199], [-10.346, 0.434, 23.119], [-16.078, 0.485, 23.199], [-7.473, -0.625, 23.518], [-13.203, -0.544, 23.42], [-1.666, -0.59, 23.621]]}}], "run_times": ["structure search with the learned potential PET-MAD (166 atoms): 721 s on 16 vCPUs (AMD EPYC).", "r²SCAN relaxation in our DFT code (166 atoms): 127 s on 60 vCPUs (AMD EPYC).", "r²SCAN single point in our DFT code (166 atoms): 274 s on 60 vCPUs (AMD EPYC)."]}